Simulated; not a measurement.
{"formula": "NaCeTi2O6", "space_group": "R32", "property": "refractive index and optical absorption", "method": {"name": "r²SCAN+U by independent particles, moved to HSE06's gap, without excitons, local fields, phonons or spin–orbit coupling", "program": "dft", "known_error": "We have no test on magnets, and in our tests on 54 other crystals with direct gaps over 1.2 eV, it missed the refractive index measured below the gap by 3% on average."}, "notes": ["Spin–orbit coupling, which is left out, splits a partly filled f shell, and may change the gap and this spectrum markedly.", "The onsets share the error of HSE06's gap. We have no test on such magnets, and in our tests on 44 magnetic insulators of 3d metals HSE06 missed the measured gap by 0.7 eV on average.", "The remaining notes are on the crystal's structure and ground state.", "In our tests on UO₂, CeO₂ and CeF₃, the gap in r²SCAN+U was about 1 to 3 eV too narrow (against the measured gaps in Chen and Kaltsoyannis, J. Phys. Chem. C 126, 11426, 2022; Lukens et al., Chemical Science, 2023; and Itoh et al., Journal of Luminescence, 2009).", "r²SCAN+U can choose the wrong magnetic order, or give one to a crystal that really has none."], "caution": "Some of these results are doubtful; see the notes after them.", "values": {"refractive_index_at_long_wavelengths": 2.26, "electronic_permittivity": 5.1, "refractive_index_at_589_nm": 2.45, "birefringence_at_long_wavelengths": 0.019, "birefringence_at_589_nm": 0.004, "abbe_number": null, "onset_of_direct_absorption_at_1_per_μm_eV": 2.13, "onset_above_band_gap_eV": 0.05, "onset_of_direct_absorption_at_10_per_μm_eV": 4.57, "direct_absorption_at_589_nm_per_μm": 0.56, "efficiency_of_an_ideal_solar_cell_0.5_μm_thick_by_direct_absorption_percent": 18.6}, "structure": {"cell": {"a": 5.456, "c": 13.289}, "sites": [["Na", "3a", 0, 0, 0], ["Ce", "3b", 0, 0, 0.5], ["Ti", "6c", 0, 0, 0.2509], ["O", "9d", 0.4403, 0, 0], ["O", "9e", 0.5635, 0, 0.5]], "relaxed_in": "r²SCAN+U (U = 1 eV on Ce and 1.4 eV on Ti)", "starting_structure": "a calculated one from the Alexandria database"}, "ground_state": {"method": "r²SCAN+U", "program": "dft", "energy_above_hull_meV_per_atom": 0, "magnetic_order": "ferromagnetic", "kind_of_order_is_decided_in_this_method": false}, "notes_on_the_results": {"notes": ["Every transition is moved up by 1.32 eV, which makes the least direct gap 2.08 eV, as in HSE06. That is also its band gap.", "The transition across r²SCAN+U's least direct gap, at Γ, is weak: its Kane energy 2|p|²/m is 0.18 eV, as a mean over polarisations (0.18 across c and 0.17 along c). That is summed over the 3 transitions within about 0.03 eV of the lowest. The first transition at that point whose mean Kane energy is 1 eV or more lies 2.14 eV higher.", "The polarisations' onsets lie close together: their spread, from where one reaches 1 per μm to where all do, is 0.03 eV.", "Up to 9 eV, the mean ε₂, smoothed by 0.1 eV, has peaks of 1.1 at 2.8 eV and 8.4 at 6.1 eV.", "Light of 589 nm lies above the direct gap, so the index there is the real part of a complex one, which we haven't tested and which can change fast with the wavelength. The mean index rises by 0.1061 from 656 to 486 nm, for an Abbe number of 13.7, which doesn't count, since the crystal absorbs at or near those wavelengths.", "Sunlight (AM1.5G) offers 12.9 mA/cm² above the band gap of 2.08 eV, of which a film 500 nm thick on a mirror, with no reflection at its front, absorbs 11.4. With only the radiative loss of a perfect absorber with that gap, a film's efficiency would be 18.6%. That is as uncertain as the absorption near the edge.", "The shift exceeds the gap that it corrects, so the strength of the absorption near the edge is uncertain. Where that absorption is strong, the index is uncertain too, even at long wavelengths. In a magnet one shift for all transitions is crude, and those within an ion's own shell, which colour many such crystals, are missing. r²SCAN+U misplaces the f levels of Ce, so the transitions from or to them are unreliable.", "The remaining notes are on the crystal's structure and ground state.", "The magnetic order is undecided, since the lowest states are too close to rank with confidence.", "The gap depends on the order: in r²SCAN+U and on the same k-points, another state, with opposed spins and no net moment, has a gap that is 0.07 eV wider."]}, "run_times": {"this_property": ["HSE06 single point (10 atoms, 4×4×4 k-mesh, spin-polarised): 49 s on 16 vCPUs (Intel Xeon).", "r²SCAN+U single point with independent-particle optics, 2 runs (10 atoms, 400 k-points, spin-polarised): 97 s (1 k-point for the optics, 36 empty bands) and 10 min (49 empty bands, k·p interpolation between the k-points) on 4 vCPUs (Intel Xeon).", "Together these used 60 vCPU-minutes."]}}